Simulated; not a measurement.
{"formula": "EuSi2", "space_group": "I4_1/amd", "property": "Mössbauer parameters", "of": {"nucleus": "151Eu"}, "method": {"name": "r²SCAN", "program": "dft", "known_error": "In our tests its isomer shifts missed 26 measured ones by 1.3 mm/s on average, of a range of 14."}, "notes": ["The parameters are for atoms at rest. Velocities are for the γ ray of 21.54 keV. The coupling is eQVzz, for the ground level's tabulated quadrupole moment Q of +903 mb (Stone, IAEA, INDC(NDS)-0833, 2021).", "The isomer shift is against EuF₃, from the density at the nucleus by a straight line that is fitted to the measured shifts of 26 sites. It spreads the shifts of Eu(II) about half as widely again as they are measured. For Eu(III) it has held only in oxides and a fluoride. Beside Cl and Br, r²SCAN left that ion partly divalent, and its shift 4 mm/s too low. We haven't compared this nucleus's calculated couplings with measured ones.", "Spin–orbit coupling is left out, which can move the gradients at and beside Eu. In our tests it moved some heavy elements' by next to nothing, and Bi's in Bi₂Se₃ by over half.", "The gradients are those of the magnetic state, whose order, uneven filling of the orbitals or slight distortion can give a site a gradient or an asymmetry that the structure's symmetry forbids.", "In a metal, Eu that is really trivalent or of intermediate valence can come out too nearly divalent, with a shift that is several mm/s too low.", "The remaining notes are on the crystal's structure and ground state.", "r²SCAN puts Eu's filled 4f levels too high, which narrows the gap of a compound of divalent Eu or closes it, and its volume can be 5% too small. It also binds trivalent Eu too weakly, by about 0.6 eV for each Eu atom beyond its usual error, in our test against measurement.", "r²SCAN can choose the wrong magnetic order in a metal."], "caution": "The crystal's structure or ground state is in some doubt; see the notes after the results.", "structure": {"origin_choice": 2, "cell": {"a": 4.274, "c": 13.635}, "sites": [["Eu", "4a", 0, 0.75, 0.125], ["Si", "8e", 0, 0.25, 0.2906]], "relaxed_in": "r²SCAN", "starting_structure": "a measured one from the Crystallography Open Database"}, "values": {"sites": {"Eu": {"isomer_shift_mm_per_s": -8.6, "quadrupole_coupling_mm_per_s": -3.42, "Vzz_1e21_V_per_m2": -2.72, "asymmetry": 0.01, "Vzz_axis": "along c"}}}, "ground_state": {"method": "r²SCAN", "program": "dft", "energy_above_hull_meV_per_atom": 0, "magnetic_order": "antiferromagnetic"}, "notes_on_the_results": {"notes": ["No hyperfine field is given, since in our tests at Eu and Gd its contact part was 3 to 8 times the whole measured field.", "The remaining notes are on the crystal's structure and ground state.", "Learned potentials relaxed some other structures of this formula and put them higher, and DFT didn't calculate them, so one may still be lower."]}, "run_times": {"this_property": ["r²SCAN single point with electric field gradients, 2 runs (12 atoms, spin-polarised): 27 s (400 k-points) and 69 s (972 k-points) on 16 vCPUs (AMD EPYC)."]}}